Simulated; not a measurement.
{"formula": "Sr2Pd4ZnGe3", "space_group": "P-4m2", "property": "orbital make-up of the electronic states", "method": {"name": "r²SCAN, with Löwdin's projections of the states", "program": "our DFT code", "known_error": "In our tests on 61 crystals, our DFT code and VASP agreed within 0.05 eV on a centre and 1 point on a share nine times in ten, but another choice of orbitals often changes a share by 10 to 60% of itself, and typically moves a centre by 0.1 eV, or by 0.3 for an early metal's d and 0.7 for a metal's p."}, "notes": ["Our DFT code projects the states on free atoms' orbitals, made orthogonal by Löwdin's method, and our own script averages over energy, so counts and shares are approximate.", "A shell's centre is the mean energy of the middle 80% of its filled states, over all its element's atoms, and its marks are the means around their 10% and 90% points. Its count includes its share of the bonds, so a formally empty shell has one too.", "In our tests against measurement (in arXiv:1505.05245 and arXiv:2007.11150), r²SCAN put the d states of Zn and Cd 1.6 to 3.2 eV too high.", "Energies are from the Fermi level, and states are counted down to −12 eV, or −17 for Zn 3d, Ge 4s and Ge 4p. A shell may have gaps between its marks, so its centre is a mean and needn't be a level. Weight in a distant band can pull a mark far out, and the centre too.", "Densities of states are of both spins, and are converged to about 5%, except beside narrow peaks and in dips. Those at the Fermi level are averaged over about 0.1 eV, so beside a steep edge they take in its tail.", "The rest of the states lies in shells that aren't named, such as most elements' outer s, or in no orbital, as between the atoms. Most metals' empty p shells aren't projected on, so their neighbours' counts and shares take in part of that weight.", "The empty d shell of Sr is projected on for the shares, and not for the counts.", "The d shell of Sr is wide enough to take in part of the neighbours' states, so its weight at the Fermi level can be too high."], "values": {"filled_shells": {"Pd 4d": {"electrons_per_atom": 9.4, "centre_eV": -3.46, "lower_mark_eV": -4.8, "upper_mark_eV": -2.1}, "Zn 3d": {"electrons_per_atom": 10.0, "centre_eV": -7.48, "lower_mark_eV": -7.5, "upper_mark_eV": -7.2}, "Ge 4s": {"electrons_per_atom": 1.6, "centre_eV": -8.77, "lower_mark_eV": -9.8, "upper_mark_eV": -2.7}, "Ge 4p": {"electrons_per_atom": 3.2, "centre_eV": -2.94, "lower_mark_eV": -5.1, "upper_mark_eV": -0.4}}, "states_at_the_fermi_level_per_eV_per_atom": 0.51, "mean_states_per_eV_per_atom_in_ranges_from_the_fermi_level": {"−1.5 to 0 eV": 0.44, "−0.3 to 0 eV": 0.48, "0 to 0.3 eV": 0.48, "0 to 1.5 eV": 0.4}, "shares_at_the_fermi_level_percent": {"Ge 4p": 42, "Pd 4d": 24, "Sr 4d": 19, "Ge 4s": 3, "the rest": 12}, "states_at_the_fermi_level_per_eV_per_atom_of_its_element": {"Sr 4d": 0.48, "Pd 4d": 0.3, "Zn 3d": 0.009, "Ge 4s": 0.05, "Ge 4p": 0.72}}, "structure": {"cell": {"a": 4.418, "c": 10.091}, "sites": [["Sr", "2g", 0, 0.5, 0.251], ["Pd", "1a", 0, 0, 0], ["Pd", "1b", 0.5, 0.5, 0], ["Pd", "2g", 0, 0.5, 0.6267], ["Zn", "1c", 0.5, 0.5, 0.5], ["Ge", "1d", 0, 0, 0.5], ["Ge", "2g", 0, 0.5, 0.8767]], "relaxed_in": "r²SCAN", "starting_structure": "a calculated one from the Alexandria database"}, "ground_state": {"method": "r²SCAN", "program": "our DFT code", "energy_above_hull_meV_per_atom": 20, "magnetic_order": "none"}, "notes_on_the_results": {"notes": ["Within 1.5 eV of the Fermi level the density of states, per eV and atom and averaged over about 0.1 eV, is highest (0.58) at −0.55 eV. Within 1.5 eV of the Fermi level it is lowest (0.27) at −1.35 eV."]}, "run_times": {"this_property": ["Our DFT code, r²SCAN single point with density of states, 2 runs (10 atoms, 256 k-points, 1,575-point k-mesh for the density of states): 35 to 39 s each on 16 vCPUs (AMD EPYC).", "Of these, the runs added for the analysis of the shells (methods run: r²SCAN) used 10 vCPU-minutes.", "Of these, the runs added for the analysis of the Fermi level (methods run: r²SCAN) used 9.3 vCPU-minutes.", "A calculation may also rest on runs that weren't added for it."]}}